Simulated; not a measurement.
{"formula": "ZnS", "space_group": "P3m1", "property": "relaxed structure and formation energy", "method": {"name": "r²SCAN", "program": "dft", "known_error": "On compounds other than oxides and halides in our tests, it missed measured formation enthalpies by 0.06 eV per atom and volumes by 1.6% on average. Its competing phases and elements may have used any of our builds. Put on one zero, their energies agreed within 0.13 meV per atom in nine of ten, but about one magnetic run in fifty ended in another state."}, "notes": ["A learned potential took the relaxation's first steps, and DFT finished it. No distortion of lower symmetry was looked for, except any that an order of spins or orbitals brings, so the crystal may be unstable against one.", "The hull is built from a list of measured and predicted phases of these elements, in the same method. Most of those were relaxed by a learned potential and then loosely by DFT, which in a few left the potential's cell as it was.", "A label such as Zn1 counts that element's sites, in the structure's order.", "The formation energy is relative to hcp Zn and orthorhombic S₈.", "The gap in r²SCAN is typically 20 to 30% too narrow, by our tests."], "structure": {"cell": {"a": 3.809, "c": 43.621}, "sites": [["Zn", "1a", 0, 0, 0], ["Zn", "1a", 0, 0, 0.143], ["Zn", "1a", 0, 0, 0.286], ["Zn", "1a", 0, 0, 0.5715], ["Zn", "1a", 0, 0, 0.7145], ["Zn", "1b", "1/3", "2/3", 0.0714], ["Zn", "1b", "1/3", "2/3", 0.2145], ["Zn", "1b", "1/3", "2/3", 0.4288], ["Zn", "1b", "1/3", "2/3", 0.643], ["Zn", "1b", "1/3", "2/3", 0.8572], ["Zn", "1c", "2/3", "1/3", 0.3573], ["Zn", "1c", "2/3", "1/3", 0.5002], ["Zn", "1c", "2/3", "1/3", 0.7858], ["Zn", "1c", "2/3", "1/3", 0.9287], ["S", "1a", 0, 0, 0.0535], ["S", "1a", 0, 0, 0.1966], ["S", "1a", 0, 0, 0.3395], ["S", "1a", 0, 0, 0.625], ["S", "1a", 0, 0, 0.7679], ["S", "1b", "1/3", "2/3", 0.125], ["S", "1b", "1/3", "2/3", 0.2681], ["S", "1b", "1/3", "2/3", 0.4824], ["S", "1b", "1/3", "2/3", 0.6966], ["S", "1b", "1/3", "2/3", 0.9108], ["S", "1c", "2/3", "1/3", 0.4108], ["S", "1c", "2/3", "1/3", 0.5537], ["S", "1c", "2/3", "1/3", 0.8393], ["S", "1c", "2/3", "1/3", 0.9822]], "relaxed_in": "r²SCAN", "before_relaxation": {"source": "a calculated one from the Materials Project", "space_group": "P3m1", "cell": {"a": 3.81, "c": 43.627}, "sites": [["Zn", "1a", 0, 0, 0], ["Zn", "1a", 0, 0, 0.1429], ["Zn", "1a", 0, 0, 0.2858], ["Zn", "1a", 0, 0, 0.5714], ["Zn", "1a", 0, 0, 0.7143], ["Zn", "1b", "1/3", "2/3", 0.0714], ["Zn", "1b", "1/3", "2/3", 0.2144], ["Zn", "1b", "1/3", "2/3", 0.4287], ["Zn", "1b", "1/3", "2/3", 0.6429], ["Zn", "1b", "1/3", "2/3", 0.8572], ["Zn", "1c", "2/3", "1/3", 0.3572], ["Zn", "1c", "2/3", "1/3", 0.5001], ["Zn", "1c", "2/3", "1/3", 0.7857], ["Zn", "1c", "2/3", "1/3", 0.9287], ["S", "1a", 0, 0, 0.0535], ["S", "1a", 0, 0, 0.1965], ["S", "1a", 0, 0, 0.3394], ["S", "1a", 0, 0, 0.6249], ["S", "1a", 0, 0, 0.7678], ["S", "1b", "1/3", "2/3", 0.125], ["S", "1b", "1/3", "2/3", 0.268], ["S", "1b", "1/3", "2/3", 0.4822], ["S", "1b", "1/3", "2/3", 0.6965], ["S", "1b", "1/3", "2/3", 0.9108], ["S", "1c", "2/3", "1/3", 0.4107], ["S", "1c", "2/3", "1/3", 0.5536], ["S", "1c", "2/3", "1/3", 0.8392], ["S", "1c", "2/3", "1/3", 0.9822]]}}, "values": {"formation_energy_eV_per_atom": -0.981, "energy_above_hull_meV_per_atom": 0, "cohesive_energy_eV_per_atom": 3.19, "band_gap_eV": 2.73, "gap_is_direct": true, "least_direct_gap_eV": 2.73, "density_g_per_cm3": 4.13, "volume_Å3_per_atom": 19.57, "magnetic_order": "none", "dimensions_of_bonding": 3, "is_polar": true, "nearest_neighbours_Å": {"Zn–S": 2.33}, "neighbours": {"Zn1, Zn2, Zn3, Zn4, Zn5, Zn6, Zn7, Zn8, Zn9, Zn10, Zn11, Zn12, Zn13 and Zn14": "4 S at 2.33 to 2.34 Å [ZnS₄ tetrahedron]", "S1, S2, S3, S4, S5, S6, S7, S8, S9, S10, S11, S12, S13 and S14": "4 Zn at 2.33 to 2.34 Å"}, "shortest_distances_of_other_pairs_Å": {"Zn–Zn": 3.81}, "lowest_mixture_of_other_formulas": [{"formula": "ZnS2", "space_group": "Pa-3", "share_of_atoms": 0.75, "formation_energy_eV_per_atom": -0.51, "structure_is_from": "the Materials Project"}, {"formula": "Zn", "share_of_atoms": 0.25}], "energy_above_that_mixture_meV_per_atom": -598}, "measured": ["Measured on ZnS (cubic, F-43m): band gap 3.67 eV (298 K).", "Measured on ZnS (β, F-43m): band gap 3.6 eV (0 K).", "Measured on ZnS (cubic, F-43m): band gap 3.68 eV (298 K).", "Measured on ZnS (cubic, F-43m): band gap 3.8 eV (single crystal).", "Measured on ZnS (sphalerite, F-43m): band gap 3.6 eV (at Γ).", "Measured on ZnS (sphalerite, F-43m): band gap 3.67 eV.", "Measured on ZnS (phase not stated): cohesive energy 3.18 eV per atom (bulk 3D crystal).", "Measured on ZnS (sphalerite, F-43m): cohesive energy 3.17 eV per atom.", "Measured on ZnS (phase not stated): cohesive energy 145.8 kcal/mol (atomization energy per formula unit).", "Measured on ZnS (wurtzite, P63mc): density 4.102 g/cm³.", "Measured on ZnS (phase not stated): density 4.09 g/cm³ (Irtran 2).", "Measured on ZnS (phase not stated): density 4.087 g/cm³ (298 K).", "Measured on ZnS (phase not stated): formation enthalpy -206 kJ/mol (298 K).", "Measured on ZnS (sphalerite, F-43m): formation enthalpy -202.9 kJ/mol, or -1.051 eV/atom (298 K).", "Measured on ZnS (F-43m): formation enthalpy -206 kJ/mol (298 K, thermochemical tables).", "Measured on ZnS (P63mc): volume 19.81 Å³/atom (diffraction).", "Measured on ZnS (4-layer polytype, P63mc): volume 19.81 Å³/atom (diffraction).", "Measured on ZnS (8-layer polytype, P63mc): volume 19.71 Å³/atom (diffraction)."], "notes_on_the_results": {"notes": ["Through its 4 S, each Zn shares corners with 12 Zn (Zn–S–Zn 109 to 110°).", "Another structure of this formula, a measured one (COD 9000107) in space group F-43m, lies 1 meV per atom below the crystal, which counts as a tie, and has nearly the same volume.", "No moments survive from a start with parallel spins.", "The band gap is direct, at Γ."]}, "run_times": {"relaxation_and_ground_state": ["The learned potential PET-MAD, first guess at the structure, which DFT may not use (28 atoms): 11 s on 4 vCPUs (AMD EPYC).", "r²SCAN single point, 2 runs (28 atoms): 15 s (100 k-points) and 16 s (36 k-points, spin-polarised) on 16 vCPUs (AMD EPYC).", "r²SCAN relaxation (28 atoms, 36 k-points, 4 steps): 12 s on 16 vCPUs (AMD EPYC).", "r²SCAN single point with band energies (28 atoms, 36 k-points, bands at 28 k-points): 23 s on 16 vCPUs (AMD EPYC).", "r²SCAN single point with band energies (28 atoms, 36 k-points, bands at 4 k-points): 23 s on 4 vCPUs (AMD EPYC).", "Together these used 20 vCPU-minutes."]}}